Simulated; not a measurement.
{"formula": "WNi6Ga", "space_group": "P4/mmm", "property": "surface energy and work function", "of": {"face": "(1 0 0)", "terminations": ["WNi2Ga, with 4 Ni at 1.78 Å beneath it as cut", "4 Ni, with WNi2Ga at 1.78 Å beneath it as cut"]}, "method": {"name": "r²SCAN on a slab", "program": "dft", "known_error": "In our r²SCAN tests, work functions were 0.2 eV too low on average and up to 0.7 (37 faces of 16 crystals), and five elements' mean surface energies within 21% of measurement; compounds' are untested."}, "notes": ["The slab has no spin, so any moment that Ni would take up at the face is left out.", "The surface stress is rough: in our test on one face of a metal, it went from 0.8 to 1.9 N/m with the mesh and the thickness.", "The slab's two sides differ, so its energy and stress are their means, and any pair of numbers is in the order of the terminations.", "The slab is bare and stoichiometric. A learned potential (PET-OMat) chose its cut and starting positions, from which r²SCAN relaxed it, with its middle held. A reconstruction may have been missed, and no other thickness was tried.", "The values leave out spin–orbit coupling."], "values": {"mean_surface_energy_J_per_m2": 2.6, "work_function_eV": [4.8, 4.71], "mean_tensile_surface_stress_averaged_over_directions_N_per_m": 3.2, "outer_atoms_move_out_from_slab_middle_A": [{"W": 0.0, "Ni": -0.06, "Ga": 0.1}, {"Ni": {"least": -0.16, "greatest": -0.03}}]}, "structure": {"cell": {"a": 3.569, "c": 7.118}, "sites": [["W", "1a", 0, 0, 0], ["Ni", "1c", 0.5, 0.5, 0], ["Ni", "1d", 0.5, 0.5, 0.5], ["Ni", "4i", 0, 0.5, 0.2485], ["Ga", "1b", 0, 0, 0.5]], "relaxed_in": "r²SCAN", "starting_structure": "a calculated one from the Open Quantum Materials Database", "slab": {"atoms": 24, "thickness_A": 10.7, "surface_cell": {"a": 3.57, "b": 7.12, "gamma": 90.0}}}, "ground_state": {"method": "r²SCAN", "program": "dft", "energy_above_hull_meV_per_atom": 20, "magnetic_order": "none"}, "notes_on_the_results": {"notes": ["The cut breaks 31.5 Ni–Ni (2.51 to 2.53 Å), 15.7 Ni–Ga (2.52 to 2.53 Å) and 15.7 W–Ni (2.51 to 2.52 Å) bonds per nm², for the two new faces together."]}, "run_times": {"this_property": ["The learned potential PET-OMat, first guess at the structure, which DFT may not use (8 atoms): 7 s on 4 vCPUs (AMD EPYC).", "The learned potential PET-OMat, screening and relaxations of candidate slabs, 3 runs (at most 112 atoms): from 20 s (1 face) to 2.5 min (13 faces) on 16 vCPUs (AMD EPYC), summing to 3.4 min.", "r²SCAN relaxation in a fixed cell, 4 runs (cell with vacuum, 4 steps): from 23 s (16 atoms, 121 k-points) to 3.7 min (64 atoms, 30 k-points) on 16 vCPUs (Intel Xeon), summing to 7.0 min.", "r²SCAN single point, 4 runs: from 24 s (8 atoms, 2,560 k-points) to 53 s (8 atoms, 2,352 k-points) on 4 vCPUs (AMD EPYC), summing to 2.6 min.", "r²SCAN single point, 4 runs: from 49 s (32 atoms, 112 k-points, cell with vacuum) to 1.9 min (64 atoms, 56 k-points, cell with vacuum) on 16 vCPUs, summing to 5.1 min.", "Together these used 4.3 vCPU-hours.", "These runs were for 4 cuts of its faces together."]}}